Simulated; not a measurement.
{"reaction": "[MoO₃(OH)]⁻ + H₃PO₄ + H₂O ⇌ [MoO₂(HPO₄)(OH)(H₂O)₂]⁻", "what": "Exchange of hydroxide, oxide or water for H₃PO₄, to give Mo(VI) with 1 × phosphate, at a net charge of −1", "ligand": {"name": "phosphate", "as_a_neutral_molecule": "H₃PO₄", "SMILES_without_its_movable_protons,_and_with_its_donors_numbered": "[O-:1]P([O-:2])([O-:3])=[O:4]"}, "about": "An equilibrium in water at 25 °C and infinite dilution, of the sort that decides what wet etches, cleans and polishes dissolve and keep in solution. A complex here has one central atom, and is given in its lowest form found, with whatever number of bound waters that has. Ions and ligands are crossed to fill series, so many of these species would really precipitate, polymerise or react further, or form too slowly to be seen, and none of that is considered.", "series": ["Exchange of hydroxide, oxide or water for H₃PO₄, to give M(VI) with 1 × phosphate, at a net charge of −1", "Exchange of hydroxide, oxide or water for L, with a charge of 0, to give Mo(VI) with 1 × L, at a net charge of −1", "Exchange of hydroxide, oxide or water for H₃PO₄, to give Mo(VI) with n × phosphate, at a net charge of −1", "Exchange of hydroxide, oxide or water for H₃PO₄, to give Mo(VI) with 1 × phosphate, at a net charge of q"], "method": {"solvent": "There are two models of the water, both inside a continuum. The fuller one gives each solute 12 explicit outer waters, beyond any that are bound to its centre. The other has no outer waters. The continuum has no hydrogen bonds, and hydrates small or highly charged ions too weakly, so without outer waters a reaction that neutralises charge is often too favourable by many powers of ten.", "structures": "The learned potential OrbMol-v2, with a cheap continuum and corrections from DFT, searched the number of bound waters, the donors, the protons' places, the shape and the conformation. The lowest forms were then relaxed in B3LYP-D4 by PySCF, in C-PCM water with SMD's radii, with def2-SVP on H to F, def2-TZVP on heavier atoms (less the main groups' f functions), and diffuse functions on N, chalcogens and halogens. They were ranked by their free energy in ωB97M-V, the main method, less 8 kJ/mol for each bound water, which is our estimate of its gain from outer waters. The lowest was given outer waters, as were any close second and any likely form with one or two more bound waters, which may last only among outer ones. The lowest of those was then taken, by that method and the potential's vibrations, or by DFT's own where those were in doubt. It's used in every method. The model with no outer waters uses the form from which that cluster was begun, which needn't be its own lowest. Except under its clusters, a species is described below as it is with no outer waters.", "outer_waters": "The learned potential searched about 250 arrangements of the outer waters on that form, and B3LYP-D4 relaxed the whole of the likeliest cluster in which the solute keeps its protons and ligands. Its vibrations are from one-sided differences of DFT's forces, less the potential's estimate of their anharmonic error. A solute X has the chemical potential of X(H₂O)₁₂, less that of (H₂O)₁₂ at a twelfth of the liquid's concentration. One minimum so stands for the liquid's many arrangements. Bound waters may come off as it relaxes, which leaves more than 12 outer ones, and those further ones are subtracted at water's own chemical potential. The solute's conformation isn't searched again among the waters, so it may keep an inner hydrogen bond that they would really open. A free ligand, or an ion with only water's ligands, usually has the mean of two or three independent searches. Any CCSD(T) value with outer waters is ωB97M-V's, plus what CCSD(T) changes in the reaction without them, in which each proton is for this counted as H₃O⁺ less H₂O. There is none if a species has another form among the waters.", "free_energies": "All methods share the terms for nuclear motion: a rigid rotor with B3LYP-D4's unscaled harmonic vibrations, from differences of its forces, with Grimme's free-rotor entropy for modes under about 100 cm⁻¹. Small imaginary wavenumbers, which waters' nearly free turns often give, count as real. The terms include the spin's multiplicity and the symmetry number, which for a complex and its clusters is that of its donors on the nearest ideal polyhedron, halved if it's chiral and its ligand isn't. A linear complex has the whole molecule's, if that is larger. Other forms, conformers and orbital degeneracy aren't counted. Solutes are at 1 mol/L, and water is the pure liquid.", "stand_ins": "So it searched again, with a closed-shell element standing in for the centre, for the forms and outer waters of [MoO₃(OH)]⁻, and for the forms and outer waters of [MoO₂(HPO₄)(OH)(H₂O)₂]⁻. DFT relaxed both results with the real element, and the second was taken if it was clearly lower or a new form.", "energies": "Final energies are single points by PySCF, in the def2-TZVPD basis with density fitting, in SMD's continuum of water at 25 °C, with SMD18's radii for Br and I and at least 2 Å for each metal. Elements past Kr have def2's scalar-relativistic core potentials, and there is no other relativity, no spin–orbit coupling and no counterpoise correction. The second continuum is C-PCM, with 1.2 times the van der Waals radii (1.32 Å for H, and at least 2.4 Å for metals) and no surface tensions. The values in a vacuum are on the same structures. There most ions with two or more negative charges don't bind their last electrons, which only the basis holds in. CCSD(T) is a composite estimate of its basis limit in a vacuum, with ωB97M-V's solvation energy added: Hartree–Fock in quadruple zeta, MP2's correlation extrapolated from triple and quadruple zeta (both by PySCF), and Psi4's DLPNO-CCSD(T) less its local MP2 in triple zeta, with its normal cut-offs, but for a tight one on pairs and looser ones on triples. The bases are jun-cc-pV(n+d)Z for H, B to F and Al to Cl, cc-pwCVnZ for the d block, and aug-cc-pwCVnZ less its highest diffuse shell for the heavier p block, with core potentials from Cu on. The d block's outer cores and the heavier p block's d shells are correlated, and other cores are frozen. On 14 small reactions of ours, the local approximation was 0.014 eV (0.6% of their mean size) from canonical CCSD(T) on average, and at most 0.04 eV (3%), and bound every complex a little too weakly. The local approximation can err more for a metal's oxo ions than for other species. On seven such reactions it was within 0.04 eV of canonical CCSD(T) for four, and off by 1.0, 2.2 and 2.3 powers of ten for the rest, the last being for HMnO₄'s pKa with no outer waters, which it puts at −2.0 against the canonical −4.3 (about 50% off).", "water": "With outer waters, a water molecule's chemical potential is the step from (H₂O)₁₂ to (H₂O)₁₃, by the means of about 16 searches of each. Without them, it's that of one molecule in the continuum, at 55.34 mol/L.", "properties": "Charges, spins and Wiberg's bond orders are of ωB97M-V's orbitals in SMD, in intrinsic atomic orbitals that are built on the free atoms' Hartree–Fock orbitals. The frontier levels are that calculation's too, where the lowest empty one is often a diffuse state, and the dipole is about the centre of mass.", "tests": "Of 464 species that were searched again with twice the starts, 13 came out over 14 kJ/mol lower with outer waters, which is 2.5 powers of ten in a constant, and 13 as much higher. The largest fall was 25 kJ/mol. Of 925 searches of outer waters on ions that had several, 1 ended over 25 kJ/mol above their middle one, or the lower of two. Such a stray is left out, but wouldn't be noticed in a complex with a ligand, which nearly always has only one. In 189 reactions with no outer waters, ωB97M-V/def2-QZVPPD was 2.9 kJ/mol from the main method on average (4.2% of their free energies' mean size). In 189 reactions with no outer waters, ωB97M-V by Psi4 was 0.9 kJ/mol from the main method on average (1.3% of their free energies' mean size).", "runs": "The runs below include those on rival forms, whose warnings needn't apply to the forms that are used."}, "results": [{"model": "with 12 outer waters", "equation": "[MoO₃(OH)]⁻ + H₃PO₄ + H₂O ⇌ [MoO₂(HPO₄)(OH)(H₂O)₂]⁻", "known_error": "We found too few measured constants of this sort to check it. As a rough guide, this is the check of our binding constants. Against 553 binding constants that were measured, or follow from measured constants, ωB97M-V's values with 12 outer waters were 2.5 powers of ten off on average (50% of their mean size), with a mean error of +1.8.", "scatter": "Independent searches of one solute's outer waters scatter by about 6 kJ/mol, which here is a standard deviation of about 1.3 in the value.", "log₁₀ K of exchange": {"ωB97M-V": 1.5, "PBE0-D3(BJ)": -2.9, "r²SCAN-D4": -1.0, "CCSD(T)": 1.4}, "agreement": "The 4 methods differ in sign, and span 4.4, or 293% of ωB97M-V's value. They share the structures and the model of the water, whose errors aren't in that spread."}, {"model": "with no outer waters", "equation": "[MoO₃(OH)]⁻ + H₃PO₄ + H₂O ⇌ [MoO₂(HPO₄)(OH)(H₂O)₂]⁻", "known_error": "We found too few measured constants of this sort to check it. As a rough guide, this is the check of our binding constants. Against 553 binding constants that were measured, or follow from measured constants, ωB97M-V's values with no outer waters were 9.3 powers of ten off on average (185% of their mean size), with a mean error of +9.3.", "log₁₀ K of exchange": {"ωB97M-V": 0.7, "PBE0-D3(BJ)": -0.1, "r²SCAN-D4": 2.0, "LC-ωPBE-D3(BJ)": 0.8, "CCSD(T)": 0.6}, "agreement": "The 5 methods differ in sign, and span 2.1. They share the structures and the model of the water, whose errors aren't in that spread.", "in_another_continuum": {"ωB97M-V in C-PCM": 2.8}}], "free_energy's_parts_kJ_per_mol": {"ωB97M-V energy in a vacuum": -177.0, "ωB97M-V SMD solvation": 83.0, "B3LYP-D4 nuclear motion, with spin and symmetry": 89.9, "total with no outer waters": -4.0, "ωB97M-V change to the model with outer waters": -4.8, "total with 12 outer waters": -8.8}, "species": [{"species": "[MoO₃(OH)]⁻", "spin": "singlet", "coordination_number": 4, "shape": "tetrahedral", "bonds_to_the_centre": [{"donor": "O", "B3LYP-D4_lengths_Å": [1.736, 1.738, 1.738], "ωB97M-V_bond_orders": [1.5, 1.48, 1.48]}, {"donor": "OH", "B3LYP-D4_lengths_Å": [1.916], "ωB97M-V_bond_orders": [0.71]}], "ωB97M-V_charges_e": {"Mo": 1.88, "O, on average": -0.81, "OH": -0.45}, "most_positive_proton": {"on": "O", "ωB97M-V_charge_e": 0.415, "B3LYP-D4_bond_length_Å": 0.972}, "ωB97M-V_levels_eV": {"highest filled": -10.364, "lowest empty": 0.836}, "ωB97M-V_dipole_D": 4.85, "ωB97M-V_SMD_solvation_energy_kJ_per_mol": -283.3, "CCSD_T1_diagnostic": 0.0261, "B3LYP-D4_zero_point_energy_kJ_per_mol": 55.8, "symmetry_number": 3, "searched": {"relaxations by the learned potential": 528, "constitutions ranked by DFT": 25, "forms that DFT began to relax": 13}, "its_clusters_with_outer_waters": [{"hydrogen_bonds_given_to_the_outer_waters": 1, "hydrogen_bonds_taken_from_them": 7, "ωB97M-V_charge_on_them_e": -0.24, "B3LYP-D4_bonds_to_the_centre_Å": {"O": [1.742, 1.743, 1.754], "OH": [1.863]}, "ωB97M-V_chemical_potential_less_that_with_no_outer_waters_kJ_per_mol": 3.2}, {"hydrogen_bonds_given_to_the_outer_waters": 1, "hydrogen_bonds_taken_from_them": 6, "ωB97M-V_charge_on_them_e": -0.2, "B3LYP-D4_bonds_to_the_centre_Å": {"O": [1.74, 1.747, 1.747], "OH": [1.873]}, "ωB97M-V_chemical_potential_less_that_with_no_outer_waters_kJ_per_mol": 5.3}, {"hydrogen_bonds_given_to_the_outer_waters": 1, "hydrogen_bonds_taken_from_them": 6, "ωB97M-V_charge_on_them_e": -0.19, "B3LYP-D4_bonds_to_the_centre_Å": {"O": [1.739, 1.747, 1.748], "OH": [1.872]}, "ωB97M-V_chemical_potential_less_that_with_no_outer_waters_kJ_per_mol": 5.3}]}, {"species": "H₃PO₄", "spin": "singlet", "the_ligands'_movable_protons_are_on": {"phosphoryl O": 3}, "most_positive_proton": {"on": "O", "ωB97M-V_charge_e": 0.447, "B3LYP-D4_bond_length_Å": 0.974}, "ωB97M-V_most_negative_donor's_charge_e": -1.07, "ωB97M-V_levels_eV": {"highest filled": -11.411, "lowest empty": 0.732}, "ωB97M-V_dipole_D": 5.22, "ωB97M-V_SMD_solvation_energy_kJ_per_mol": -77.8, "CCSD_T1_diagnostic": 0.0125, "B3LYP-D4_zero_point_energy_kJ_per_mol": 125.3, "symmetry_number": 1, "searched": {"relaxations by the learned potential": 176, "constitutions ranked by DFT": 1, "forms that DFT began to relax": 5}, "its_clusters_with_outer_waters": [{"hydrogen_bonds_given_to_the_outer_waters": 3, "hydrogen_bonds_taken_from_them": 3, "ωB97M-V_charge_on_them_e": 0.23, "ωB97M-V_chemical_potential_less_that_with_no_outer_waters_kJ_per_mol": -22.8}, {"hydrogen_bonds_given_to_the_outer_waters": 3, "hydrogen_bonds_taken_from_them": 5, "ωB97M-V_charge_on_them_e": 0.2, "ωB97M-V_chemical_potential_less_that_with_no_outer_waters_kJ_per_mol": -31.6}, {"hydrogen_bonds_given_to_the_outer_waters": 3, "hydrogen_bonds_taken_from_them": 4, "ωB97M-V_charge_on_them_e": 0.23, "ωB97M-V_chemical_potential_less_that_with_no_outer_waters_kJ_per_mol": -32.0}]}, {"species": "[MoO₂(HPO₄)(OH)(H₂O)₂]⁻", "spin": "singlet", "coordination_number": 6, "shape": "distorted octahedral", "opposite_each_other": ["H₂O and O", "H₂O and O", "OH and phosphoryl O of HPO₄"], "bonds_to_the_centre": [{"donor": "phosphoryl O of HPO₄", "B3LYP-D4_lengths_Å": [1.965], "ωB97M-V_bond_orders": [0.6]}, {"donor": "O", "B3LYP-D4_lengths_Å": [1.704, 1.705], "ωB97M-V_bond_orders": [1.74, 1.72]}, {"donor": "OH", "B3LYP-D4_lengths_Å": [1.92], "ωB97M-V_bond_orders": [0.76]}, {"donor": "H₂O", "B3LYP-D4_lengths_Å": [2.358, 2.378], "ωB97M-V_bond_orders": [0.19, 0.18]}], "ωB97M-V_charges_e": {"Mo": 1.88, "HPO₄": -1.35, "O, on average": -0.61, "H₂O, on average": 0.05, "OH": -0.41}, "the_ligands'_movable_protons_are_on": {"phosphoryl O": 1}, "most_positive_proton": {"on": "O", "ωB97M-V_charge_e": 0.431, "B3LYP-D4_bond_length_Å": 0.972}, "ωB97M-V_levels_eV": {"highest filled": -10.163, "lowest empty": 0.17}, "ωB97M-V_dipole_D": 7.53, "ωB97M-V_SMD_solvation_energy_kJ_per_mol": -308.9, "CCSD_T1_diagnostic": 0.021, "B3LYP-D4_zero_point_energy_kJ_per_mol": 256.9, "symmetry_number": 1, "searched": {"relaxations by the learned potential": 1320, "constitutions ranked by DFT": 130, "forms that DFT began to relax": 30}, "other_forms": [{"form": "[MoO₂(HPO₄)(OH)(H₂O)]⁻", "spin": "singlet", "shape": "octahedral", "donors": {"phosphoryl O of HPO₄": 2, "H₂O": 1, "O": 2, "OH": 1}, "the_ligands'_movable_protons_are_on": {"phosphoryl O": 1}, "free_energy_above_it_with_no_outer_waters_kJ_per_mol": {"ωB97M-V": -8.2, "PBE0-D3(BJ)": -4.5, "r²SCAN-D4": -0.8, "LC-ωPBE-D3(BJ)": -7.5}}, {"form": "[MoO₂(HPO₄)(OH)]⁻", "spin": "singlet", "shape": "trigonal bipyramidal", "donors": {"phosphoryl O of HPO₄": 2, "O": 2, "OH": 1}, "the_ligands'_movable_protons_are_on": {"phosphoryl O": 1}, "free_energy_above_it_with_no_outer_waters_kJ_per_mol": {"ωB97M-V": -15.4, "PBE0-D3(BJ)": -17.5, "r²SCAN-D4": -7.4, "LC-ωPBE-D3(BJ)": -18.5}}], "B3LYP-D4_harmonic_wavenumbers_cm⁻¹": "40 108 134 146 158 184 211 212 231 239 255 274 277 290 303 323 355 364 391 401 408 473 508 567 584 600 641 790 824 893 911 928 984 987 1001 1050 1167 1595 1618 3155 3244 3755 3773 3795 3802", "B3LYP-D4_atoms_Å": "Mo 0.000 0.000 0.000; O 1.359 -1.391 -0.286; P 1.690 -2.572 -1.292; O 3.050 -3.202 -0.713; O 1.923 -1.977 -2.658; O 0.638 -3.638 -1.158; O 1.045 1.348 -0.012; O -1.322 -1.915 -0.493; O -1.672 0.815 -0.474; O -0.336 -0.280 1.647; O 0.134 -0.031 -2.354; H -1.943 -1.777 -1.225; H 3.831 -2.637 -0.841; H 0.820 -0.693 -2.655; H -0.690 -0.286 -2.799; H -1.701 1.318 -1.305; H -0.753 -2.689 -0.755", "forms_compared_with_outer_waters": {"about": "Each is from its own search, and as DFT left it. Their free energies are by ωB97M-V and the learned potential's vibrations, and are unsure by about 10 kJ/mol. ", "forms": [{"form": "[MoO₂(HPO₄)(OH)(H₂O)₂]⁻", "spin": "singlet", "shape": "octahedral", "donors": {"phosphoryl O of HPO₄": 1, "O": 2, "H₂O": 2, "OH": 1}, "the_ligands'_movable_protons_are_on": {"phosphoryl O": 1}, "free_energy_kJ_per_mol": 0}, {"form": "[MoO₂(HPO₄)(OH)(H₂O)]⁻", "spin": "singlet", "shape": "octahedral", "donors": {"phosphoryl O of HPO₄": 2, "H₂O": 1, "O": 2, "OH": 1}, "the_ligands'_movable_protons_are_on": {"phosphoryl O": 1}, "free_energy_kJ_per_mol": 14}]}, "its_clusters_with_outer_waters": [{"hydrogen_bonds_given_to_the_outer_waters": 4, "hydrogen_bonds_taken_from_them": 9, "ωB97M-V_charge_on_them_e": -0.08, "B3LYP-D4_bonds_to_the_centre_Å": {"phosphoryl O of HPO₄": [1.962], "O": [1.709, 1.718], "OH": [1.89], "H₂O": [2.33, 2.385]}, "ωB97M-V_chemical_potential_less_that_with_no_outer_waters_kJ_per_mol": -19.9}], "the_first_cluster's_B3LYP-D4_atoms_Å": "Mo 0.000 0.000 0.000; O 1.432 -1.341 -0.009; P 1.796 -2.772 -0.564; O 3.249 -3.044 0.012; O 1.808 -2.708 -2.076; O 0.846 -3.780 0.046; O 1.031 1.359 -0.207; O -1.280 -1.935 -0.213; O -1.602 0.728 -0.691; O -0.351 -0.061 1.671; O 0.207 -0.552 -2.311; H -1.640 -2.006 -1.135; H 3.929 -2.329 -0.272; H 0.837 -1.317 -2.395; H -0.656 -0.919 -2.628; H -1.510 1.472 -1.378; H -0.747 -2.747 -0.070; O 0.214 4.045 -0.445; H 0.642 3.180 -0.275; H 0.922 4.609 -0.792; O 4.857 -1.169 -0.751; H 4.503 -0.354 -0.319; H 4.575 -1.090 -1.694; O -2.142 -1.814 -2.788; H -2.301 -2.759 -3.040; H -2.998 -1.399 -2.543; O -1.322 2.728 -2.357; H -0.841 3.336 -1.749; H -0.625 2.420 -2.985; O 3.097 -2.670 2.915; H 3.285 -2.810 1.968; H 2.116 -2.692 2.948; O 3.793 1.069 0.461; H 4.234 1.893 0.205; H 2.854 1.203 0.216; O -2.292 -4.463 -3.335; H -3.153 -4.868 -3.154; H -1.677 -4.850 -2.660; O 0.281 -2.842 2.664; H -0.002 -1.934 2.450; H 0.423 -3.257 1.785; O -0.518 -5.513 -1.536; H -0.930 -6.141 -0.924; H -0.018 -4.881 -0.959; O -4.048 -0.312 -1.477; H -3.227 0.095 -1.114; H -4.515 0.416 -1.915; O 0.760 1.659 -3.832; H 0.602 1.450 -4.765; H 0.633 0.805 -3.353; O 3.739 -1.198 -3.281; H 3.313 -0.356 -3.504; H 3.014 -1.753 -2.898"}], "run_times": ["a search by a learned potential (OrbMol-v2, with a cheap continuum), with single points by B3LYP-D4 in C-PCM water in PySCF, 3 runs (3 to 15 atoms): 18 to 77 s each on 8 vCPUs (AMD EPYC).", "relaxation of the likeliest forms by B3LYP-D4 in C-PCM water, in PySCF, 6 runs (3 to 9 atoms): 17 to 194 s each on 4 vCPUs (AMD EPYC).", "a search by a learned potential (OrbMol-v2, with a cheap continuum), with single points and forces by B3LYP-D4 in C-PCM water in PySCF (15 atoms): 166 s on 8 vCPUs (AMD EPYC).", "a search by a learned potential (OrbMol-v2, with a cheap continuum and a closed-shell stand-in for the centre), with single points by B3LYP-D4 in C-PCM water in PySCF (15 atoms): 79 s on 8 vCPUs (AMD EPYC).", "a search by a learned potential (OrbMol-v2, with a cheap continuum and a closed-shell stand-in for the centre), with single points and forces by B3LYP-D4 in C-PCM water in PySCF (15 atoms): 181 s on 8 vCPUs (AMD EPYC).", "vibrations by B3LYP-D4 in C-PCM water, in PySCF, 3 runs (3 to 8 atoms): 5 to 113 s each on 4 vCPUs (AMD EPYC).", "def2-TZVPD single points in PySCF, in four functionals in SMD water, and in ωB97M-V also in C-PCM and a vacuum, 22 runs (3 to 17 atoms): 11 to 616 s each on 4 vCPUs (AMD EPYC, Intel Xeon).", "a search for forms with more bound waters by a learned potential (OrbMol-v2, with a cheap continuum), with single points by B3LYP-D4 in C-PCM water in PySCF, 2 runs (12 to 20 atoms): 43 to 56 s each on 8 vCPUs (AMD EPYC).", "a search of outer waters by a learned potential (OrbMol-v2, with a cheap continuum), 8 runs (42 to 53 atoms): 614 to 946 s each on 32 vCPUs (AMD EPYC).", "relaxation with outer waters by B3LYP-D4 in C-PCM water, in PySCF, 13 runs (42 to 53 atoms): 428 to 1,868 s each on 16 vCPUs (AMD EPYC, Intel Xeon).", "a search of outer waters by a learned potential (OrbMol-v2, with a cheap continuum), with a closed-shell stand-in for the centre, 5 runs (42 to 53 atoms): 408 to 1,495 s each on 32 vCPUs (AMD EPYC, Intel Xeon).", "vibrations with outer waters by B3LYP-D4 in C-PCM water, in PySCF, 9 runs (42 to 53 atoms): 1,465 to 1,888 s each on 32 vCPUs (AMD EPYC, Intel Xeon).", "def2-TZVPD single points in PySCF, in three functionals in SMD water, 6 runs (42 to 44 atoms): 518 to 720 s each on 16 vCPUs (AMD EPYC, Intel Xeon).", "a search by a learned potential (OrbMol-v2, with a cheap continuum), with single points by B3LYP-D4 in C-PCM water in PySCF (20 atoms): 222 s on 16 vCPUs (AMD EPYC).", "relaxation of the likeliest forms by B3LYP-D4 in C-PCM water, in PySCF, 6 runs (11 to 17 atoms): 197 to 527 s each on 8 vCPUs (AMD EPYC, Intel Xeon).", "a search by a learned potential (OrbMol-v2, with a cheap continuum), with single points and forces by B3LYP-D4 in C-PCM water in PySCF, 2 runs (20 atoms): 291 to 389 s each on 16 vCPUs (AMD EPYC, Intel Xeon).", "a search by a learned potential (OrbMol-v2, with a cheap continuum and a closed-shell stand-in for the centre), with single points by B3LYP-D4 in C-PCM water in PySCF (20 atoms): 231 s on 16 vCPUs (AMD EPYC).", "a search by a learned potential (OrbMol-v2, with a cheap continuum and a closed-shell stand-in for the centre), with single points and forces by B3LYP-D4 in C-PCM water in PySCF, 2 runs (20 atoms): 181 to 397 s each on 16 vCPUs (AMD EPYC).", "vibrations by B3LYP-D4 in C-PCM water, in PySCF, 3 runs (11 to 17 atoms): 181 to 401 s each on 16 vCPUs (AMD EPYC, Intel Xeon).", "def2-TZVPD single points in PySCF, in three functionals in SMD water, 2 runs (50 to 53 atoms): 786 to 838 s each on 32 vCPUs (Intel Xeon)."]}